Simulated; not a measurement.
{"formula": "Ca4YMg5", "space_group": "P4/mmm", "property": "magnetic ordering temperature, exchange couplings and magnons", "method": {"name": "r²SCAN linear response, with a classical Monte Carlo", "program": "The DFT code and UppASD 6.0.2"}, "notes": ["The spins are turned slightly, with all the electrons free to relax, and the energy is mapped on E = −Σ J e·e over pairs of unit vectors, so a positive J favours parallel spins.", "The Curie–Weiss temperature is much rougher than an ordering temperature, and can have the wrong sign where couplings compete.", "A coupling's neighbours are the number of such pairs that an atom of its first site has, on average."], "caution": "Some of these results are doubtful; see the notes after them.", "structure": {"cell": {"a": 3.908, "c": 20.017}, "sites": [["Ca", "2g", 0, 0, 0.194], ["Ca", "2g", 0, 0, 0.3982], ["Y", "1a", 0, 0, 0], ["Mg", "1d", 0.5, 0.5, 0.5], ["Mg", "2h", 0.5, 0.5, 0.0916], ["Mg", "2h", 0.5, 0.5, 0.2968]], "relaxed_in": "r²SCAN", "starting_structure": "a calculated one from the Alexandria database"}, "values": {"curie_temperature_K": 53, "mean_field_temperature_K": 71, "curie_weiss_temperature_K": 71, "model_keeps_the_order": true, "magnon_bandwidth_meV": 141, "mean_spins_with_what_they_induce_μB": {"Y": 0.34}, "chief_couplings": [{"pair": "Y–Y", "distance_Å": 3.91, "neighbours": 4, "J_meV": 2.1}, {"pair": "Y–Y", "distance_Å": 5.53, "neighbours": 4, "J_meV": 0.7}, {"pair": "Y–Y", "distance_Å": 7.82, "neighbours": 4, "J_meV": 0.39}, {"pair": "Y–Y", "distance_Å": 8.74, "neighbours": 8, "J_meV": 0.21}, {"pair": "Y–Y", "distance_Å": 11.05, "neighbours": 4, "J_meV": 0.38}, {"pair": "Y–Y", "distance_Å": 12.36, "neighbours": 8, "J_meV": 0.15}, {"pair": "Y–Y", "distance_Å": 20.02, "neighbours": 2, "J_meV": 0.08}]}, "ground_state": {"method": "r²SCAN", "program": "dft", "energy_above_hull_meV_per_atom": 17, "magnetic_order": "ferromagnetic", "kind_of_order_is_decided_in_this_method": false}, "notes_on_the_results": {"notes": ["No d or f shell in it has a moment of over 0.25 μB, so the model takes the atoms with the largest moments for its spins. Such moments needn't act as rigid spins, so its temperatures may be far off.", "In this calculation it is a metal.", "All of one atom's couplings add up to: Y +18.4 meV. The model fades them out between 12 and 24 Å, and each sum is of the faded ones, though the chief couplings are given whole.", "In the model this order is stable against every small turn, so no spiral, canting or other order lies lower.", "In one direction its order has next to no stiffness, since its layers or chains are hardly coupled or since couplings cancel, and a lone layer or chain of such spins never quite orders. So the Monte Carlo's figure is only an estimate: the temperature at which the order spreads across the finite sample that was simulated, or across one of its layers. Whether and where the real crystal orders would depend on its anisotropy and on quantum fluctuations, which are left out. In at least one direction its spins are joined only by pairs over 18 Å apart, whose couplings the model mostly or wholly fades out, so the metal's own may be stronger.", "The magnons are from linear spin-wave theory without anisotropy, and the stiffness D of ħω = Dq² is 451 meV Å², the geometric mean of three principal values that run from 36 to 1600. That is an exchange stiffness A of 0.20 pJ/m. But the long waves depend too much on distant couplings for that to be given as a value. The higher magnons would be broadened by the electrons' spin flips. The model holds these small moments at a fixed size, so its magnons may be far off.", "The response is on a k-mesh of 507 points, with a smearing of 0.1 eV.", "Moments this small change their size as they turn, which the model leaves out, so the temperatures may be wrong by a factor of two or more.", "A metal's distant couplings converge slowly. In our test on 142 metals of up to 16 atoms, by the force theorem, a k-mesh 1.5 times as fine, with the couplings faded out by 36 Å, changed the mean-field temperature by a median 1%. It changed those stiffnesses and magnon speeds that we would give as values by a median 3%, and one in ten by over 14%, and it reversed the order's stability against small turns in 9 of the metals.", "The remaining notes are on the crystal's structure and ground state.", "The magnetic order is undecided, since the lowest states are too close to rank with confidence. DFT often gives a metal weak moments that the real one lacks, so this one's may not be real."]}, "run_times": {"this_property": ["r²SCAN single point (10 atoms, 50 k-points, spin-polarised, light settings): 10 s on 4 vCPUs (Intel Xeon).", "r²SCAN single point with exchange couplings (10 atoms, 507 k-points, spin-polarised): 11 min on 8 vCPUs (Intel Xeon).", "UppASD, classical Heisenberg Monte Carlo temperature scan with the model's ground state and spin waves (1 spin and 97 couplings per cell, supercells of some thousands of spins): 2.6 min on 2 vCPUs (AMD EPYC).", "Together these used 91 vCPU-minutes."]}}